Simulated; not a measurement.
{"formula": "Cs6CaS4", "space_group": "P6_3mc", "property": "lattice thermal conductivity", "of": {"temperature_K": 600}, "method": {"name": "the phonons' Boltzmann equation with three-phonon, four-phonon and isotope scattering, and wave-like tunnelling between branches, on forces from r²SCAN+rVV10", "program": "The DFT code, phono3py 4.13 and FourPhonon 1.3, with our own scripts for the force constants", "known_error": "In our tests near 300 K, some in PBEsol, crystals that were too anharmonic for this method or had imaginary modes came out at 0.3 to 4 times the measured value."}, "notes": ["The crystal is taken as perfectly ordered, and any mixing of its elements on one kind of site, as in a solid solution, would usually lower the conductivity, and greatly if their masses differ widely.", "An element's sites are numbered in the order in which the structure lists them.", "Wavevectors q are in the reciprocal axes of the conventional cell.", "The remaining notes are on the crystal's structure and ground state.", "The gap in r²SCAN+rVV10 is typically 20 to 30% too narrow, by our tests."], "caution": "Some of these results are doubtful; see the notes after them.", "structure": {"cell": {"a": 10.946, "c": 8.298}, "sites": [["Cs", "6c", 0.1455, 0.8545, 0], ["Cs", "6c", 0.4698, 0.5302, 0.3106], ["Ca", "2b", "1/3", "2/3", 0.7], ["S", "2b", "1/3", "2/3", 0.0263], ["S", "6c", 0.1961, 0.8039, 0.6002]], "relaxed_in": "r²SCAN+rVV10", "starting_structure": "a calculated one from the Alexandria database"}, "values": {"conductivity_W_per_m_K": null}, "ground_state": {"method": "r²SCAN+rVV10", "program": "dft", "energy_above_hull_meV_per_atom": 3, "magnetic_order": "none"}, "notes_on_the_results": {"notes": ["The conductivity isn't settled, since in displacements as large as thermal motion's at 600 K the cubic forces are 37.7% of the harmonic ones, and we trust force constants of the lattice at rest only up to 30%. The fitted force constants give no imaginary phonon.", "Its phonons' widths are on average 11.1% of their frequencies, where we trust this perturbation theory only up to 8%. The solution itself came to 0.30 W/(m K), as a mean over directions. That and the figures below may be far off, and count as no values. In our tests, crystals that were too anharmonic mostly came out at 0.4 to 0.9 times their measured conductivities, but CuI at 4 times. The force constants were fitted to the forces in 64 randomly displaced supercells, with Born charges found by perturbation theory with r²SCAN.", "By direction, the solution came to 0.30 W/(m K) in the plane of a and b, and 0.28 along c.", "The heat capacity is 1.05 MJ/(m³ K). In displacements as large as classical thermal motion's, the cubic forces are 38% of the harmonic ones. The strongest bonds set that figure, which says little of a loosely held atom. Over all the modes, most of which carry little heat, the phonons' widths are on average 11.1% of their frequencies. Four-phonon collisions make 20% of the scattering of those that carry the heat.", "Half of the heat is carried by phonons below 16 cm⁻¹, and nine tenths below 46, in a spectrum that reaches 288 and whose widest gap runs from 183 to 239. Half is carried by free paths of over 14 nm, in modes that hold 0.40% of the heat capacity. Half is carried by phonons that are faster than 1.3 km/s, and half by those that live longer than 7.4 ps. These medians follow whichever modes still carry the heat, so more scattering can raise them.", "By frequency, in steps of 20 cm⁻¹ from zero, the shares of the heat are 58, 30, 5, 2, 0 and 0%, with 5% above 120. By branch, counted from the lowest at each wavevector, the first 6 carry 25, 24, 28, 3, 3 and 1%, and the other 60 together 15%.", "These are the 8 modes with the largest shares of the heat on this mesh of 343 wavevectors, each with its number of equivalent wavevectors, its frequency, speed and lifetime, and their joint share: branch 3 at q = (1/7, 0, 0), ×6, 15 cm⁻¹, 2.8 km/s, 15 ps, 10.4%; branch 3 at q = (1/7, 0, 1/7), ×12, 20 cm⁻¹, 2.3 km/s, 7.2 ps, 6.6%; branch 2 at q = (1/7, 0, 0), ×6, 8 cm⁻¹, 1.5 km/s, 30 ps, 5.5%; branch 1 at q = (1/7, 0, 1/7), ×12, 10 cm⁻¹, 1.2 km/s, 20 ps, 5.3%; branch 3 at q = (0, 0, 1/7), ×2, 14 cm⁻¹, 2.4 km/s, 20 ps, 4.4%; branch 1 at q = (1/7, 0, 0), ×6, 7 cm⁻¹, 1.4 km/s, 24 ps, 4.2%; branch 2 at q = (1/7, 0, 1/7), ×12, 11 cm⁻¹, 1.3 km/s, 14 ps, 4.2%; branch 1 at q = (1/7, 1/7, 1/7), ×12, 13 cm⁻¹, 1.2 km/s, 12 ps, 2.3%. The modes nearest Γ also stand for the longer waves that the mesh misses, so their shares, and those of the lowest frequencies, depend on the mesh. The four-phonon rates are sampled at random, so the lifetime and share of a mode that is scattered mostly that way can be far off.", "It would be 16% higher without four-phonon scattering, the same with one isotope of each element, and the same by relaxation times. Tunnelling between modes gives 46% of it, or 0.14 W/(m K), which is left out of the shares of the heat above. Our own correction for the longest sound waves, which phono3py's mesh samples poorly, gives 10% of the conductivity. In grains of 100 nm, whose walls scatter every phonon, it is 0.27 W/(m K), or 90% as much. That includes 0.14 W/(m K) of tunnelling, which was calculated again with the walls' scattering added to the modes' widths. Of the heat in those grains, tunnelling aside, half is carried below 19 cm⁻¹ and nine tenths below 54, and the lowest three branches carry 74%. With tunnelling, the conductivity within such a grain is 0.28 W/(m K) along a, 0.28 along b and 0.26 along c. Tunnelling isn't calculated again for the mean values without four-phonon scattering and with one isotope of each element, but is held at 0.14 W/(m K).", "By the fitted force constants, the lowest optical mode at Γ is 33 cm⁻¹, with 94% of its kinetic energy on Cs (71% on Cs1 and 24% on Cs2); and the lowest mode of the waves that double the cell, at M, is 20 cm⁻¹, moving the atoms mostly perpendicular to c, with 83% of its kinetic energy on Cs (42% on Cs1 and 42% on Cs2) and 12% on S. Under 40 cm⁻¹ the fit can be off by tens of cm⁻¹, and can hide a weak instability. A mode can be low because its atoms are heavy, so these shares needn't show which atom is held most loosely.", "At 600 K its phonons are strongly damped. Heat then also shifts their frequencies, which is left out, and can change the value by a third or more.", "A separate calculation of its harmonic spectrum, by frozen waves, found no imaginary mode at its own wavevectors."]}, "run_times": {"this_property": ["Drawing of randomly displaced supercells: 2 s on 4 vCPUs (AMD EPYC).", "r²SCAN+rVV10 single point, 68 runs: from 15 s (66 atoms, 2 k-points) to 3.6 min (110 atoms, 2×2×2 k-mesh) on 16 vCPUs, summing to 53 min.", "r²SCAN DFPT permittivity and Born charges with their ground state (22 atoms, 36 k-points, further k-points of its own for the field's response): 39 s on 16 vCPUs (Intel Xeon).", "phono3py and FourPhonon, phonon Boltzmann transport with three-phonon scattering and randomly sampled four-phonon processes, after a fit of force constants to given forces (22 atoms, 343 three-phonon q-points): 4.3 min on 16 vCPUs (AMD EPYC).", "Together these used 15 vCPU-hours."]}}